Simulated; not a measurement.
{"formula": "K2Sb2Te3S", "space_group": "P1", "property": "Mössbauer parameters", "of": {"nucleus": "121Sb"}, "method": {"name": "r²SCAN+rVV10", "program": "dft", "known_error": "In our tests its isomer shifts missed 16 measured ones by 0.5 mm/s on average, and its quadrupole couplings missed 83 measured ones of various elements, three of them Sb's, by 10% in the median."}, "notes": ["The parameters are for atoms at rest. Velocities are for the γ ray of 37.13 keV. The coupling is eQVzz, for the ground level's tabulated quadrupole moment Q of −543 mb (Stone, IAEA, INDC(NDS)-0833, 2021). A site's number counts its element's sites in the structure's order.", "The isomer shift is against InSb, from the density at the nucleus by a straight line that is fitted to the measured shifts of 16 sites. In our tests that line put InSb itself at +0.47 mm/s, and not at zero. How well it ranks similar crystals hasn't been tested.", "Spin–orbit coupling is left out, which can move the gradients at and beside Sb and Te. In our tests it moved some heavy elements' by next to nothing, and Bi's in Bi₂Se₃ by over half.", "Where the asymmetry is near 1, the signs and Vzz's axis say little.", "The remaining notes are on the crystal's structure and ground state.", "Without spin–orbit coupling, a narrow gap in r²SCAN+rVV10 of a compound of Sb, Te, Hg or Tl can be too wide as well as too narrow.", "With spin–orbit coupling a gap in r²SCAN+rVV10 is usually too narrow, so it needn't be nearer the real one than the gap without."], "caution": "The crystal's structure or ground state is in some doubt; see the notes after the results.", "values": {"sites": {"Sb1": {"isomer_shift_mm_per_s": -4.78, "quadrupole_coupling_mm_per_s": 6.76, "Vzz_1e21_V_per_m2": -15.4, "asymmetry": 0.96, "Vzz_axis": "at 41° to its shortest bond (to Te)"}, "Sb2": {"isomer_shift_mm_per_s": -4.42, "quadrupole_coupling_mm_per_s": 7.84, "Vzz_1e21_V_per_m2": -17.9, "asymmetry": 0.37, "Vzz_axis": "at 27° to its shortest bond (to S)"}}, "mean_isomer_shift_mm_per_s": -4.6}, "structure": {"cell": {"a": 6.359, "b": 6.809, "c": 7.644, "alpha": 108.26, "beta": 113.32, "gamma": 92.23}, "sites": [["K", "1a", 0, 0, 0], ["K", "1a", 0.3152, 0.7265, 0.6109], ["Sb", "1a", 0.5498, 0.4459, 0.1039], ["Sb", "1a", 0.8093, 0.3144, 0.6292], ["Te", "1a", 0.2642, 0.2421, 0.6524], ["Te", "1a", 0.5786, 0.0601, 0.161], ["Te", "1a", 0.9851, 0.5319, 0.0907], ["S", "1a", 0.7883, 0.6348, 0.5595]], "relaxed_in": "r²SCAN+rVV10", "starting_structure": "a calculated one from the Open Quantum Materials Database"}, "ground_state": {"method": "r²SCAN+rVV10", "program": "dft", "energy_above_hull_meV_per_atom": 35, "magnetic_order": "none"}, "notes_on_the_results": {"notes": ["By Löwdin's projections, Sb1's valence shell holds 1.86 s and 2.75 p electrons, of which the p orbital along the axis of Vzz holds 1.02 electrons, and the two across it 0.87 each on average; Sb2's valence shell holds 1.83 s and 2.69 p electrons, of which the p orbital along the axis of Vzz holds 0.95 electrons, and the two across it 0.87 each on average. These counts move charge from anions to cations, so they compare only between sites with like neighbours, and to about 0.03 electron. In our tests an imbalance of under 0.2 electron followed the gradient poorly. In a few test crystals an s electron was worth about −19 mm/s of shift, and a p electron +1.", "The remaining notes are on the crystal's structure and ground state.", "The crystal's relaxation moved far from the starting structure."]}, "run_times": {"this_property": ["r²SCAN+rVV10 single point with electric field gradients (8 atoms, 150 k-points): 16 s on 16 vCPUs (Intel Xeon).", "r²SCAN+rVV10 single point (8 atoms, 150 k-points): 36 s on 16 vCPUs (Intel Xeon).", "Together these used 14 vCPU-minutes."]}}